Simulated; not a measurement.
{"formula": "Hg2CdTe3", "space_group": "Cc", "property": "point defect", "of": {"defect": "Te vacancy", "site": ["Te", "4a", 0.3745, 0.4165, 0.1249]}, "method": {"name": "r²SCAN+rVV10 supercell at one k-point, searched from several starting structures in PBEsol, corrected for its size, and set against HSE06's band edges", "program": "VASP 6.6.1, with our DFT code for the band edges and the permittivity, and pydefect 0.10.1 for the correction", "known_error": "Seven anion vacancies' levels were 0.6 eV from measured ones on average; formation energies were 0.5 eV off for Schottky and Frenkel pairs, nearly all in halides, and a like calculation of neutral oxygen vacancies was 0.8 eV off; those tests had no host whose gap r²SCAN closes."}, "notes": ["Only the nearest neighbours are listed, so longer bonds may be left out."], "caution": "Some of these results are doubtful; see the notes after them.", "values": {"host_band_gap_eV": 0.48, "stable_charges": [2, 0], "further_charges_may_be_stable": true, "transition_levels": [{"charges": "+2/0", "above_valence_band_eV": 0.29, "below_conduction_band_eV": 0.19}], "formation_energy_with_fermi_level_at_valence_band_top_eV": {"+2": 0.7, "0": 1.28}, "formation_energy_with_fermi_level_in_mid_gap_eV": 1.18, "growth_for_these_energies": {"favours_the_defect": "most", "chemical_potentials_from_elements_at_0_K_eV": {"Te": -0.32}, "in_equilibrium_with": ["elemental Hg", "solid HgTe from the Materials Project"]}, "opposite_growth": {"chemical_potentials_from_elements_at_0_K_eV": {"Te": 0.0}, "in_equilibrium_with": ["elemental Te"], "adds_to_formation_energy_eV": 0.32}}, "structure": {"cell": {"a": 7.987, "b": 13.836, "c": 7.992, "beta": 109.48}, "sites": [["Hg", "4a", 0, 0.0832, 0], ["Hg", "4a", 0.0005, 0.25, 0.5005], ["Cd", "4a", -0.0003, 0.4166, 0.9997], ["Te", "4a", 0.3745, 0.4165, 0.1249], ["Te", "4a", 0.3755, 0.0829, 0.1256], ["Te", "4a", 0.3757, 0.2498, 0.6253]], "relaxed_in": "r²SCAN+rVV10", "starting_structure": "a calculated one from the Alexandria database"}, "ground_state": {"method": "r²SCAN+rVV10", "program": "our DFT code", "energy_above_hull_meV_per_atom": 4, "magnetic_order": "none"}, "notes_on_the_results": {"notes": ["Charges from +2 to 0 were calculated, in a supercell of 48 atoms whose images lie 12.2 Å apart. There, at one mean-value k-point, away from Γ, VASP relaxed ten defect structures with PBEsol, and then, with r²SCAN+rVV10, the best at each charge that the defect held. A relaxation stops, often at its first step in the second functional, once it is predicted to gain under 4 meV more in the first or 8 meV in the second, and that gain is counted. One that runs out of steps may have up to 50 meV left. The size correction (after Kumagai and Oba) uses a static permittivity taken as 16.3 to 16.9 by axis. In our DFT code's perturbation theory with r²SCAN a polar vibration is too near zero in frequency to fix the permittivity, and that vibration is taken as real and very soft. That functional gives this crystal a direct gap of only 0.09 eV, so the permittivity is a rough one, from a coarse k-mesh that avoids the points of high symmetry. Of three sites it is on the one that is lowest at a charge of +2, by 0.01 and 0.17 eV in PBEsol. Its other charges were started only there, and on another site its levels may differ.", "Aligned by the mean electrostatic potential, HSE06's valence-band top lies 0.20 eV below r²SCAN+rVV10's, and its conduction-band bottom 0.23 eV above r²SCAN+rVV10's, whose gap is 0.05 eV with the supercell's settings. Since its bands meet or nearly do, r²SCAN+rVV10's edges needn't be the same states as HSE06's, so whatever rests on them is rough. Spin–orbit coupling is left out, and may narrow that gap by up to a few tenths of an eV. Unless it is said below, a deep level stays put while those edges move, so its depth changes by that edge's shift.", "The level (+2/0) takes more than one electron at once (negative U), and there the charge +1 lies 0.18 eV higher by a hydrogen-like estimate.", "At a charge of +2, its 3 nearest Hg (at first 2.83 Å away) move about 0.7 Å outwards, and its nearest Cd (at first 2.82 Å away) moves about 0.7 Å outwards. At a charge of 0, one Hg atom nearby moves 2.0 Å towards the site, and then has 1 Cd at 2.94 Å and 2 Te at 3.58 Å.", "These energies put the crystal 4 meV per atom above its competing phases of other formulas, which is within the functional's error, so it is taken as level with them, which narrows the chemical potentials' range or fixes them.", "No run was made at a negative charge, since the search stops where PBEsol shows no level of the defect's own for more electrons, so such a state isn't ruled out. That near the valence-band top, and at so high a charge, (+2/0) may not lie in the gap at all, given the error of the correction for the cell's size.", "The remaining notes are on the crystal's structure and ground state.", "In r²SCAN+rVV10, a gap as narrow as this crystal's is often half the real one, or less."]}, "run_times": {"this_property": ["Our DFT code, r²SCAN single point (12 atoms, 3×3×3 k-mesh): 18 s on 4 vCPUs (AMD EPYC).", "Our DFT code, r²SCAN single point (12 atoms, 240 k-points): 31 s on 16 vCPUs (AMD EPYC).", "Our DFT code, r²SCAN single point with band energies, 3 runs (12 atoms, 5×5×5 k-mesh): from 20 s (bands at 5 k-points) to 43 s (bands at 193 k-points) on 16 vCPUs (AMD EPYC), summing to 84 s.", "Our DFT code, r²SCAN single point with band energies (12 atoms, 60 k-points, bands at 4 k-points): 46 s on 4 vCPUs (Intel Xeon Platinum 8259CL).", "Our DFT code, HSE06 single point (12 atoms, 36 k-points): 99 s on 32 vCPUs (AMD EPYC).", "Our DFT code, HSE06 single point with band energies (12 atoms, 36 k-points, bands at 5 k-points): 2.4 min on 32 vCPUs (Intel Xeon).", "Our DFT code, r²SCAN DFPT permittivity and Born charges with their ground state (12 atoms, 3×3×3 k-mesh): 9.7 min on 16 vCPUs (Intel Xeon).", "Our DFT code, r²SCAN DFPT Γ-point phonons with their ground state (12 atoms, 3×3×3 k-mesh): 31 min on 16 vCPUs (AMD EPYC).", "pydefect, finite-size charge corrections, 8 runs: 2 s each on 4 vCPUs (AMD EPYC), summing to 16 s.", "Its runs, timed or not, include those on the perfect crystal, and any on an element, but not those behind its hull of competing phases."]}}